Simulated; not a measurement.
{"material": "Pnma Co₂Si(001) on P3₁21 AlAsO₄(01-12)", "family": "metals on semiconductors and insulators", "design": {"substrate": "AlAsO4", "film": "Co2Si", "fit": 1}, "method": "One abrupt interface between two stoichiometric slabs in vacuum, at 0 K, with the film strained to the substrate. Indices are on the axes of each space group's standard setting. Each crystal was relaxed beforehand in r²SCAN+rVV10 in VASP. The learned potential PET-MAD ranked its faces and endings, and with D3 chose the arrangement, and but for magnetic metals and some other magnets set the film's thinning and inner displacements and each slab's far face, which DFT holds as they are. r²SCAN+rVV10 in our DFT code (PAW, 480 eV, dipole correction) relaxed up to 6 Å on each side of the interface, and the same atoms of each slab alone, for up to three pairs of endings. The values are those of the pair with the highest work of separation less the cost of its two cuts, which is the potential's less what the bare slabs gain in DFT. Band edges are those of the unstrained bulk crystals in HSE06, plus any spin–orbit shift from r²SCAN in VASP, lined up by the atoms' potentials in each slab's middle, and followed to the interface along any field there.", "check_against_measurements": {"summary": "The barriers were compared with published measurements on 249 pairs, whatever face was measured and with a pair's two barriers related by its measured gap, and were 0.45 eV off for electrons and 0.53 for holes (root mean square), with the largest misses on wide gaps. Their differences between two substrates under one metal beat predicting none, though for electrons only narrowly without the gaps of over 5 eV, but those between two metals on one substrate didn't: they were 0.44 eV off against 0.38, though 70% of those measured at 0.2 eV or more had the right sign. The works were compared with those of 62 pairs, mostly from liquid drops on ceramics or glass and then raised by 28% (the median by which the solid metals' calculated surface energies exceed their liquids' measured surface tensions), and were 0.76 J/m² too high on average, most of all on nitrides, SiC and diamond, and their differences were worse than predicting none (1.04 against 0.54 J/m²). The dipole is unchecked. Where two metals' barriers were calculated to differ by 0.65 eV or more, the measured difference was typically a third of that, so a ranking of metals is the calculation's, and may not hold in real contacts. The 25 electron barriers that were calculated at 0.6 eV or less, with 1.5 eV or more for holes, were 0.5 eV too low on average. About a fifth of the library was added after this comparison: most of its magnets, ordered alloys and semimetals, every crystal of over 24 atoms, and those with Pr, Nd or a noble gas. Eleven electron barriers with those metals, seven of them Cr's, were then 0.77 eV off, or 0.43 without Cr on BN, which was 2.2 eV too low. Three more were stopped unfinished.", "properties": {"electron barrier": {"bar": "missed, with an error in a change of substrate of 0.63 eV, against a bar of 0.40 and 1.31 for predicting no change", "least_change_taken_as_resolved": "0.65 eV"}, "hole barrier": {"bar": "missed, with an error in a change of substrate of 0.80 eV, against a bar of 0.40 and 1.71 for predicting no change", "least_change_taken_as_resolved": "0.8 eV"}}, "failed": {"a barrier's change between two metals on one substrate": "an error of 0.44 eV, against a bar of 0.40 and 0.38 for predicting no change", "work of separation": "an error in a change of 1.04 J/m², against a bar of 0.45 and 0.54 for predicting no change"}}, "known_limit": "Against measurements of liquid metals on crystals with a gap, this method's works of separation did worse than predicting no change. They are those of ideal, clean faces, and can be many times the measured ones, above all on diamond, SiC and nitrides.", "warnings": ["Co₂Si is taken to have no magnetic order, and so has no spin here, whether or not r²SCAN would give it a moment.", "Nothing tests how far the two crystals would react in time, or whether this interface could be grown. Other faces, endings or oxygen contents can give very different values."], "caution": "Some of these results are doubtful; see the notes after them.", "substrate": {"formula": "AlAsO4", "space_group": "P3_121", "lattice_lengths_A": [4.959, 4.959, 11.207], "face": "(01-12)", "cells_in_the_ending": 1, "outer_planes_before_relaxing": "O₂, AlAsO₂ at 0.9 Å, AlAsO₄ at 1.4 Å, AlAsO₂ at 1.8 Å", "on_the_relaxed_bare_face": "each element's outermost atom lies at a depth of 0.0 Å for O, 1.2 Å for As and 1.6 Å for Al", "hse06_gap_eV": 6.23, "r2scan_rvv10_gap_without_spin_orbit_coupling_eV": 4.91, "spin_orbit_coupling_included": true, "bare_ionisation_energy_eV": 10.84, "bare_electron_affinity_eV": 4.61}, "film": {"formula": "Co2Si", "space_group": "Pnma", "lattice_lengths_A": [4.798, 3.659, 6.982], "face": "(001)", "cells_in_the_ending": 1, "outer_planes_before_relaxing": "CoSi, Co at 1.1 Å, Co at 1.5 Å, CoSi at 2.4 Å", "on_the_relaxed_bare_face": "each element's outermost atom lies at a depth of 0.0 Å for Co and 0.2 Å for Si", "note": "The lattice lengths are the unstrained crystal's, and the bare levels the strained film's.", "bare_work_function_eV": 4.68}, "fit": "4 cells of Co₂Si(001) on 1 of AlAsO₄(01-12), with [100] along [2-1-10], in 70.0 Å² and 204 atoms; the film is strained by +3.4% and −3.5% in the plane and +0.7% along its normal", "values": {"electron_barrier_eV": 1.59, "hole_barrier_eV": 4.65, "work_of_separation_J_per_m2": 1.68, "shortest_distance_across_A": 1.75, "interface_dipole_eV": -1.52}, "standard_errors": {}, "definitions": {"electron_barrier_eV": "The substrate's conduction edge less the Fermi level.", "hole_barrier_eV": "The Fermi level less the substrate's valence edge.", "work_of_separation_J_per_m2": "The energy to part the interface into two relaxed slabs, with the film still strained.", "shortest_distance_across_A": "The shortest distance between an atom of the substrate and one of the film.", "interface_dipole_eV": "How far joining raises the film's levels against the substrate's, from where a common vacuum level puts them."}, "search": ["the learned potential PET-MAD, with D3's dispersion, relaxed 32 placings, and has a work of separation of 1.87 J/m² for this one", "AlAsO₄ ends, before relaxing and in one cell of its face, in O₂, AlAsO₂ at 0.9 Å, AlAsO₄ at 1.4 Å, AlAsO₂ at 1.8 Å", "Co₂Si ends, before relaxing and in one cell of its face, in CoSi, Co at 1.1 Å, Co at 1.5 Å, CoSi at 2.4 Å"], "other_endings": [], "bonding": "shortest distance across 1.75 Å (Si–O, the film's atom first); contacts within 1.17 times their covalent radii and 0.7 Å of both atoms' shortest: Si–O 1.4 per nm² at 1.75 Å, Co–O 7.1 per nm² at 1.95–2.13 Å, Co–As 1.4 per nm² at 2.20 Å, Si–Al 1.4 per nm² at 2.62 Å, Co–Al 1.4 per nm² at 2.78 Å", "structure": {"cell_A": [[4.959, 0.0, 0.0], [0.0, 14.119, 0.0], [0.0, 0.0, 48.0]], "symbols": "O O O O Al As O O Al As O O As Al O O O O O O O O Al As O O Al As O O As Al O O O O O O O O Al As O O Al As O O As Al O O O O O O O O Al As O O Al As O O As Al O O O O O O O O Al As O O Al As O O As Al O O O O O O O O Al As O O Al As O O As Al O O O O Co Si Co Co Si Co Co Si Co Co Si Co Co Si Co Co Si Co Co Si Co Co Si Co Co Si Co Co Si Co Co Si Co Co Si Co Co Si Co Co Si Co Co Si Co Co Si Co Co Si Co Co Si Co Co Si Co Co Si Co Co Si Co Co Si Co Co Si Co Co Si Co Co Si Co Co Si Co Co Si Co Co Si Co Co Si Co Co Si Co Co Si Co Co Si Co", "substrate_atoms": 108, "positions_from_the_learned_potential_A": [[2.09, 3.02, 7.61], [3.46, 9.32, 7.14], [4.76, 0.7, 8.05], [1.51, 7.55, 8.06], [1.63, 11.78, 9.32], [3.17, 4.16, 8.44], [4.28, 5.43, 8.04], [2.53, 13.11, 8.59], [0.73, 2.21, 8.53], [2.61, 8.8, 8.41], [1.95, 4.91, 9.31], [0.01, 12.18, 8.9], [4.09, 13.6, 9.0], [0.78, 6.21, 8.9], [1.78, 10.09, 9.23], [4.28, 3.1, 9.14], [3.57, 8.3, 9.76], [1.46, 1.61, 9.99], [3.97, 13.97, 10.65], [0.97, 6.86, 10.55], [1.8, 12.07, 11.29], [4.24, 5.04, 11.46], [3.61, 8.93, 11.38], [1.12, 1.99, 11.59], [1.93, 3.4, 11.97], [4.55, 10.47, 11.7], [2.82, 13.52, 11.89], [0.22, 6.35, 11.94], [4.49, 2.2, 12.03], [2.07, 9.42, 12.09], [1.11, 10.76, 12.32], [3.6, 3.69, 12.33], [4.24, 7.65, 12.39], [1.72, 0.65, 12.41], [1.24, 5.97, 13.23], [3.72, 13.05, 13.31], [1.24, 11.16, 13.95], [3.72, 4.12, 14.02], [4.2, 9.44, 14.85], [1.76, 2.45, 14.86], [1.12, 6.4, 14.93], [3.59, 13.46, 14.94], [4.44, 0.77, 15.23], [2.0, 7.89, 15.25], [0.24, 10.8, 15.33], [2.73, 3.74, 15.33], [2.0, 13.72, 15.41], [4.44, 6.72, 15.43], [3.59, 8.15, 15.73], [1.12, 1.08, 15.74], [1.76, 5.04, 15.8], [4.2, 12.16, 15.82], [3.72, 3.36, 16.64], [1.24, 10.44, 16.71], [3.72, 8.55, 17.36], [1.24, 1.51, 17.43], [1.72, 6.83, 18.25], [4.24, 13.95, 18.27], [3.6, 3.79, 18.34], [1.11, 10.84, 18.35], [1.96, 12.27, 18.64], [4.48, 5.27, 18.66], [2.72, 8.19, 18.74], [0.25, 1.13, 18.74], [4.48, 11.1, 18.82], [1.96, 4.1, 18.84], [1.11, 5.53, 19.14], [3.6, 12.59, 19.14], [4.24, 2.42, 19.21], [1.72, 9.55, 19.23], [1.24, 0.75, 20.05], [3.72, 7.83, 20.12], [1.24, 5.94, 20.77], [3.72, 13.02, 20.84], [4.21, 4.21, 21.75], [1.76, 11.32, 21.61], [1.13, 1.18, 21.74], [3.57, 8.21, 21.74], [4.39, 9.64, 22.07], [2.02, 2.65, 22.15], [0.24, 5.59, 22.14], [2.69, 12.63, 22.11], [1.98, 8.46, 22.23], [4.46, 1.48, 22.3], [3.62, 2.9, 22.6], [1.1, 9.96, 22.45], [1.71, 13.89, 22.59], [4.2, 6.94, 22.65], [3.62, 12.26, 23.47], [1.3, 5.25, 23.53], [3.75, 3.3, 24.25], [1.18, 10.47, 24.14], [1.78, 1.45, 24.95], [4.42, 8.7, 25.37], [3.57, 12.75, 25.13], [1.19, 5.69, 25.12], [2.07, 7.09, 25.48], [4.55, 0.03, 25.51], [2.68, 2.83, 25.54], [0.37, 10.11, 25.54], [4.57, 5.92, 25.63], [1.99, 12.91, 25.96], [1.14, 0.36, 26.14], [3.66, 7.33, 26.23], [4.27, 11.36, 25.99], [1.82, 4.37, 26.05], [1.58, 10.12, 26.75], [3.28, 2.31, 27.16], [4.79, 3.23, 40.86], [2.2, 3.23, 40.68], [3.5, 5.0, 39.91], [1.05, 5.0, 39.55], [4.82, 3.23, 38.65], [2.45, 3.23, 38.38], [4.1, 5.0, 37.52], [1.79, 5.0, 37.22], [0.6, 3.23, 36.42], [3.08, 3.23, 35.98], [4.3, 5.0, 35.23], [1.64, 5.0, 34.92], [4.93, 3.24, 34.02], [2.27, 3.23, 33.71], [3.48, 5.0, 32.96], [1.01, 4.99, 32.5], [4.75, 3.22, 31.72], [2.46, 3.23, 31.4], [4.11, 5.01, 30.57], [1.79, 5.0, 30.24], [0.55, 3.23, 29.42], [3.04, 3.27, 29.0], [4.4, 5.04, 28.37], [1.67, 5.03, 27.99], [4.79, 6.76, 40.86], [2.2, 6.76, 40.68], [3.5, 8.53, 39.91], [1.05, 8.53, 39.55], [4.82, 6.76, 38.65], [2.45, 6.76, 38.38], [4.1, 8.53, 37.52], [1.79, 8.53, 37.22], [0.6, 6.76, 36.42], [3.08, 6.76, 35.98], [4.3, 8.53, 35.23], [1.64, 8.53, 34.92], [4.93, 6.76, 34.02], [2.27, 6.76, 33.71], [3.49, 8.53, 32.97], [1.01, 8.53, 32.51], [4.78, 6.75, 31.74], [2.47, 6.76, 31.42], [4.13, 8.53, 30.6], [1.82, 8.53, 30.25], [0.63, 6.78, 29.42], [3.11, 6.8, 28.94], [4.4, 8.57, 28.4], [1.72, 8.6, 27.98], [4.79, 10.29, 40.86], [2.2, 10.29, 40.68], [3.5, 12.06, 39.91], [1.05, 12.06, 39.55], [4.82, 10.29, 38.65], [2.45, 10.29, 38.38], [4.1, 12.06, 37.52], [1.79, 12.06, 37.22], [0.6, 10.29, 36.42], [3.08, 10.29, 35.98], [4.3, 12.06, 35.23], [1.64, 12.05, 34.92], [4.93, 10.29, 34.02], [2.27, 10.29, 33.71], [3.49, 12.06, 32.96], [1.01, 12.07, 32.5], [4.76, 10.3, 31.75], [2.45, 10.31, 31.44], [4.14, 12.07, 30.57], [1.81, 12.08, 30.18], [0.6, 10.31, 29.48], [3.1, 10.3, 29.11], [4.38, 12.01, 28.3], [1.74, 11.89, 27.83], [4.79, 13.82, 40.86], [2.2, 13.82, 40.68], [3.5, 1.47, 39.91], [1.05, 1.47, 39.55], [4.82, 13.82, 38.65], [2.45, 13.82, 38.38], [4.1, 1.47, 37.52], [1.79, 1.47, 37.22], [0.6, 13.82, 36.42], [3.08, 13.82, 35.98], [4.3, 1.47, 35.23], [1.64, 1.47, 34.92], [4.93, 13.82, 34.02], [2.27, 13.82, 33.71], [3.49, 1.47, 32.94], [1.0, 1.47, 32.5], [4.77, 13.84, 31.71], [2.46, 13.81, 31.41], [4.08, 1.46, 30.5], [1.75, 1.45, 30.26], [0.58, 13.79, 29.34], [3.07, 13.77, 28.98], [4.37, 1.47, 28.26], [1.62, 1.47, 27.99]], "relaxed_positions_A": [[2.09, 3.02, 7.61], [3.46, 9.32, 7.14], [4.76, 0.7, 8.05], [1.51, 7.55, 8.06], [1.63, 11.78, 9.32], [3.17, 4.16, 8.44], [4.28, 5.43, 8.04], [2.53, 13.11, 8.59], [0.73, 2.21, 8.53], [2.61, 8.8, 8.41], [1.95, 4.91, 9.31], [0.01, 12.18, 8.9], [4.09, 13.6, 9.0], [0.78, 6.21, 8.9], [1.78, 10.09, 9.23], [4.28, 3.1, 9.14], [3.57, 8.3, 9.76], [1.46, 1.61, 9.99], [3.97, 13.97, 10.65], [0.97, 6.86, 10.55], [1.8, 12.07, 11.29], [4.24, 5.04, 11.46], [3.61, 8.93, 11.38], [1.12, 1.99, 11.59], [1.93, 3.4, 11.97], [4.55, 10.47, 11.7], [2.82, 13.52, 11.89], [0.22, 6.35, 11.94], [4.49, 2.2, 12.03], [2.07, 9.42, 12.09], [1.11, 10.76, 12.32], [3.6, 3.69, 12.33], [4.24, 7.65, 12.39], [1.72, 0.65, 12.41], [1.24, 5.97, 13.23], [3.72, 13.05, 13.31], [1.24, 11.16, 13.95], [3.72, 4.12, 14.02], [4.2, 9.44, 14.85], [1.76, 2.45, 14.86], [1.12, 6.4, 14.93], [3.59, 13.46, 14.94], [4.44, 0.77, 15.23], [2.0, 7.89, 15.25], [0.24, 10.8, 15.33], [2.73, 3.74, 15.33], [2.0, 13.72, 15.41], [4.44, 6.72, 15.43], [3.59, 8.15, 15.73], [1.12, 1.08, 15.74], [1.76, 5.04, 15.8], [4.2, 12.16, 15.82], [3.72, 3.36, 16.64], [1.24, 10.44, 16.71], [3.72, 8.55, 17.36], [1.24, 1.51, 17.43], [1.72, 6.83, 18.25], [4.24, 13.95, 18.27], [3.6, 3.79, 18.34], [1.11, 10.84, 18.35], [1.96, 12.27, 18.64], [4.48, 5.27, 18.66], [2.72, 8.19, 18.74], [0.25, 1.13, 18.74], [4.48, 11.1, 18.82], [1.96, 4.1, 18.84], [1.11, 5.53, 19.14], [3.6, 12.59, 19.14], [4.24, 2.42, 19.21], [1.72, 9.55, 19.23], [1.24, 0.75, 20.05], [3.72, 7.83, 20.12], [1.24, 5.94, 20.77], [3.72, 13.02, 20.84], [4.21, 4.21, 21.77], [1.77, 11.32, 21.62], [1.13, 1.18, 21.76], [3.58, 8.22, 21.75], [4.41, 9.65, 22.04], [2.03, 2.65, 22.13], [0.25, 5.59, 22.16], [2.71, 12.63, 22.12], [1.99, 8.46, 22.19], [4.45, 1.49, 22.27], [3.61, 2.9, 22.62], [1.11, 9.95, 22.48], [1.71, 13.88, 22.58], [4.21, 6.94, 22.63], [3.65, 12.28, 23.45], [1.32, 5.27, 23.53], [3.73, 3.27, 24.26], [1.22, 10.38, 24.16], [1.76, 1.45, 24.97], [4.47, 8.62, 25.39], [3.59, 12.71, 25.14], [1.19, 5.69, 25.14], [2.08, 7.07, 25.51], [4.56, -0.02, 25.53], [2.66, 2.83, 25.57], [0.38, 10.05, 25.57], [4.56, 5.9, 25.61], [1.99, 12.89, 25.9], [1.16, 0.32, 26.16], [3.66, 7.29, 26.3], [4.23, 11.27, 25.9], [1.8, 4.35, 26.04], [1.57, 10.12, 26.79], [3.27, 2.35, 27.18], [4.82, 3.25, 40.93], [2.23, 3.25, 40.75], [3.53, 5.02, 39.98], [1.08, 5.02, 39.62], [4.85, 3.25, 38.72], [2.48, 3.25, 38.45], [4.13, 5.02, 37.59], [1.82, 5.02, 37.29], [0.63, 3.25, 36.49], [3.11, 3.25, 36.05], [4.32, 5.02, 35.3], [1.67, 5.02, 34.99], [4.95, 3.26, 34.09], [2.3, 3.25, 33.78], [3.53, 5.02, 33.02], [1.05, 5.0, 32.55], [4.78, 3.24, 31.76], [2.48, 3.24, 31.45], [4.12, 5.03, 30.61], [1.8, 5.02, 30.26], [0.54, 3.25, 29.43], [3.04, 3.29, 29.05], [4.41, 5.06, 28.39], [1.7, 5.1, 28.03], [4.82, 6.78, 40.93], [2.23, 6.78, 40.75], [3.53, 8.55, 39.98], [1.08, 8.55, 39.62], [4.85, 6.78, 38.72], [2.48, 6.78, 38.45], [4.13, 8.55, 37.59], [1.82, 8.55, 37.29], [0.63, 6.78, 36.49], [3.11, 6.78, 36.05], [4.32, 8.55, 35.3], [1.67, 8.55, 34.99], [4.95, 6.79, 34.09], [2.3, 6.78, 33.78], [3.53, 8.55, 33.03], [1.05, 8.54, 32.57], [4.8, 6.77, 31.8], [2.48, 6.77, 31.48], [4.16, 8.54, 30.65], [1.86, 8.55, 30.29], [0.63, 6.81, 29.46], [3.13, 6.83, 28.98], [4.4, 8.59, 28.45], [1.7, 8.62, 28.02], [4.82, 10.31, 40.93], [2.23, 10.31, 40.75], [3.53, 12.08, 39.98], [1.08, 12.08, 39.62], [4.85, 10.31, 38.72], [2.48, 10.31, 38.45], [4.13, 12.08, 37.59], [1.82, 12.08, 37.29], [0.63, 10.31, 36.49], [3.11, 10.31, 36.05], [4.32, 12.08, 35.3], [1.67, 12.08, 34.99], [4.95, 10.32, 34.09], [2.3, 10.31, 33.78], [3.53, 12.08, 33.02], [1.06, 12.09, 32.56], [4.79, 10.32, 31.81], [2.48, 10.33, 31.5], [4.16, 12.08, 30.63], [1.83, 12.1, 30.23], [0.61, 10.33, 29.52], [3.13, 10.33, 29.16], [4.38, 12.04, 28.35], [1.72, 11.9, 27.9], [4.82, 13.84, 40.93], [2.23, 13.84, 40.75], [3.53, 1.49, 39.98], [1.08, 1.49, 39.62], [4.85, 13.84, 38.72], [2.48, 13.84, 38.45], [4.13, 1.49, 37.59], [1.82, 1.49, 37.29], [0.63, 13.84, 36.49], [3.11, 13.84, 36.05], [4.32, 1.49, 35.3], [1.67, 1.49, 34.99], [4.95, 13.84, 34.09], [2.3, 13.84, 33.78], [3.53, 1.49, 33.0], [1.05, 1.49, 32.55], [4.8, 13.86, 31.76], [2.49, 13.84, 31.48], [4.1, 1.47, 30.53], [1.76, 1.47, 30.29], [0.57, 13.81, 29.39], [3.09, 13.79, 29.05], [4.36, 1.51, 28.27], [1.61, 1.43, 28.01]], "largest_force_eV_per_A": 0.052}, "notes_on_the_results": {"warnings": ["Alone, the slab of AlAsO₄ has states deep in its gap, as a face that isn't fully reconstructed does. Its bare levels, the dipole and the work may therefore be far from a real surface's, and so may the line-up where the crystals hardly bond.", "Alone, the slab of AlAsO₄ has rearranged, moving an atom of O by 2.1 Å. Its bare levels are that slab's, and the work is measured against it.", "Co₂Si relaxed to a volume 6% under that of the measured structure from which it started."]}, "run_times": ["structure search with the learned potential PET-MAD and D3 (204 atoms): 1,044 s on 16 vCPUs (AMD EPYC).", "r²SCAN+rVV10 potentials and edges of a bulk crystal in our DFT code (18 atoms): 13 s on 16 vCPUs (Intel Xeon).", "HSE06 band edges of a bulk crystal in our DFT code (18 atoms): 14 s on 16 vCPUs (AMD EPYC).", "r²SCAN+rVV10 relaxation of a slab in our DFT code, 3 runs (96 to 204 atoms): 140 to 1,087 s each on 16 vCPUs (AMD EPYC, Intel Xeon).", "r²SCAN+rVV10 single point of a slab in our DFT code, 3 runs (96 to 204 atoms): 100 to 470 s each on 16 vCPUs (AMD EPYC, Intel Xeon)."]}